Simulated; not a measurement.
{"series": "Binding of C₃H₂O₄²⁻, to give Fe(III) with n × malonate, at a net charge of +3 − 2n", "what_changes": "the number of ligands, n", "about": "These values are gathered from the members' own records, and the series may have further members that aren't given here. A pair of members is compared in the methods that have both. The methods disagree on it if two put it in opposite orders, each by more than any stated margin, and it's otherwise too close to tell if one is within that margin. Signs are counted likewise. A percentage is null where the mean size is within the margin. Agreement between methods doesn't show that they're right.", "quantities": [{"quantity": "log₁₀ K of binding, with 12 outer waters", "methods_and_checks": ["Single points in def2-TZVPD and SMD water, with any CCSD(T) in a local approximation (DLPNO) and near its basis limit, on B3LYP-D4's structures and vibrations of the lowest forms that a learned potential proposed, at 25 °C. Any CCSD(T) has ωB97M-V's outer waters. All methods share their arrangements, which scatter by about 6 kJ/mol a solute, so small differences between members may be chance. Against 553 binding constants that were measured, or follow from measured constants, ωB97M-V's values with 12 outer waters were 2.5 powers of ten off on average (50% of their mean size), with a mean error of +1.8. The other methods' average misses were: PBE0-D3(BJ) 3.3, r²SCAN-D4 2.9, CCSD(T) 2.5 (on 131). Between like-charged cases that differ only in the ion or the ligand, the 2741 changes were off by 67% of their measured mean size, and 92% of the 1754 of a power of ten or more had the right sign. Within one oxidation state, the 2708 changes were off by 67% of their measured mean size, and 92% of the 1736 of a power of ten or more had the right sign. The check of ωB97M-V, whose marks were 2 powers of ten, 50% and 85%, was missed."], "members": [{"member": "n = 1", "note": "[Fe(H₂O)₆]³⁺ + C₃H₂O₄²⁻ ⇌ [Fe(C₃H₂O₄)(H₂O)₄]⁺ + 2 H₂O.", "ωB97M-V": 12.4, "PBE0-D3(BJ)": 14.0, "r²SCAN-D4": 13.7}, {"member": "n = 2", "note": "[Fe(C₃H₂O₄)(H₂O)₄]⁺ + C₃H₂O₄²⁻ ⇌ [Fe(C₃H₂O₄)₂(H₂O)₂]⁻ + 2 H₂O.", "ωB97M-V": 7.5, "PBE0-D3(BJ)": 8.2, "r²SCAN-D4": 7.3}, {"member": "n = 3", "note": "[Fe(C₃H₂O₄)₂(H₂O)₂]⁻ + C₃H₂O₄²⁻ ⇌ [Fe(C₃H₂O₄)₃]³⁻ + 2 H₂O.", "ωB97M-V": 0.6, "PBE0-D3(BJ)": 1.0, "r²SCAN-D4": 0.1}], "agreement": {"margin": 0.5, "all methods": {"on_each_member's_sign": {"agree": 2, "disagree": 0, "too_close_to_tell": 1}, "on_each_pair's_order": {"agree": 3, "disagree": 0}}, "PBE0-D3(BJ) against ωB97M-V": {"on_each_member's_sign": {"agree": 3, "disagree": 0}, "on_each_pair's_order": {"agree": 3, "disagree": 0}, "mean_difference": 0.9, "mean_absolute_difference_as_percent_of_the_mean_size": 13.2, "mean_absolute_difference_in_changes_between_members_as_percent_of_their_mean_size": 10.2}, "r²SCAN-D4 against ωB97M-V": {"on_each_member's_sign": {"agree": 2, "disagree": 0, "too_close_to_tell": 1}, "on_each_pair's_order": {"agree": 3, "disagree": 0}, "mean_difference": 0.2, "mean_absolute_difference_as_percent_of_the_mean_size": 9.8, "mean_absolute_difference_in_changes_between_members_as_percent_of_their_mean_size": 15.3}}}, {"quantity": "log₁₀ K of binding, with no outer waters", "methods_and_checks": ["Single points in def2-TZVPD and SMD water, with any CCSD(T) in a local approximation (DLPNO) and near its basis limit, on B3LYP-D4's structures and vibrations of the lowest forms that a learned potential proposed, at 25 °C. Each species' form was chosen by ωB97M-V, allowing for outer waters, and so needn't be its lowest without them, or in another method. Against 553 binding constants that were measured, or follow from measured constants, ωB97M-V's values with no outer waters were 9.3 powers of ten off on average (185% of their mean size), with a mean error of +9.3. The other methods' average misses were: PBE0-D3(BJ) 10.0, r²SCAN-D4 10.1, LC-ωPBE-D3(BJ) 10.4, CCSD(T) 9.1 (on 188). Between like-charged cases that differ only in the ion or the ligand, the 2741 changes were off by 121% of their measured mean size, and 93% of the 1754 of a power of ten or more had the right sign. Within one oxidation state, the 2708 changes were off by 120% of their measured mean size, and 93% of the 1736 of a power of ten or more had the right sign. The check of ωB97M-V, whose marks were 2 powers of ten, 50% and 85%, was missed."], "members": [{"member": "n = 1", "note": "[Fe(H₂O)₆]³⁺ + C₃H₂O₄²⁻ ⇌ [Fe(C₃H₂O₄)(H₂O)₄]⁺ + 2 H₂O.", "ωB97M-V": 27.9, "PBE0-D3(BJ)": 29.0, "r²SCAN-D4": 30.2, "LC-ωPBE-D3(BJ)": 28.6}, {"member": "n = 2", "note": "[Fe(C₃H₂O₄)(H₂O)₄]⁺ + C₃H₂O₄²⁻ ⇌ [Fe(C₃H₂O₄)₂(H₂O)₂]⁻ + 2 H₂O.", "ωB97M-V": 19.3, "PBE0-D3(BJ)": 19.6, "r²SCAN-D4": 19.9, "LC-ωPBE-D3(BJ)": 19.7}, {"member": "n = 3", "note": "[Fe(C₃H₂O₄)₂(H₂O)₂]⁻ + C₃H₂O₄²⁻ ⇌ [Fe(C₃H₂O₄)₃]³⁻ + 2 H₂O.", "ωB97M-V": 12.9, "PBE0-D3(BJ)": 12.6, "r²SCAN-D4": 12.9, "LC-ωPBE-D3(BJ)": 12.9}], "agreement": {"margin": 0.5, "all methods": {"on_each_member's_sign": {"agree": 3, "disagree": 0}, "on_each_pair's_order": {"agree": 3, "disagree": 0}}, "PBE0-D3(BJ) against ωB97M-V": {"on_each_member's_sign": {"agree": 3, "disagree": 0}, "on_each_pair's_order": {"agree": 3, "disagree": 0}, "mean_difference": 0.367, "mean_absolute_difference_as_percent_of_the_mean_size": 2.8, "mean_absolute_difference_in_changes_between_members_as_percent_of_their_mean_size": 9.3}, "r²SCAN-D4 against ωB97M-V": {"on_each_member's_sign": {"agree": 3, "disagree": 0}, "on_each_pair's_order": {"agree": 3, "disagree": 0}, "mean_difference": 0.967, "mean_absolute_difference_as_percent_of_the_mean_size": 4.8, "mean_absolute_difference_in_changes_between_members_as_percent_of_their_mean_size": 15.3}, "LC-ωPBE-D3(BJ) against ωB97M-V": {"on_each_member's_sign": {"agree": 3, "disagree": 0}, "on_each_pair's_order": {"agree": 3, "disagree": 0}, "mean_difference": 0.367, "mean_absolute_difference_as_percent_of_the_mean_size": 1.8, "mean_absolute_difference_in_changes_between_members_as_percent_of_their_mean_size": 4.7}}}, {"quantity": "the product's shortest bond from the centre to that ligand, in Å", "methods_and_checks": ["B3LYP-D4 in C-PCM water, with no outer waters. Each species' form was chosen by ωB97M-V, allowing for outer waters, and so needn't be its lowest without them, or in another method."], "members": [{"member": "n = 1", "note": "In [Fe(C₃H₂O₄)(H₂O)₄]⁺.", "B3LYP-D4": 1.919}, {"member": "n = 2", "note": "In [Fe(C₃H₂O₄)₂(H₂O)₂]⁻.", "B3LYP-D4": 1.971}, {"member": "n = 3", "note": "In [Fe(C₃H₂O₄)₃]³⁻.", "B3LYP-D4": 2.019}]}]}